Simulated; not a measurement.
{"formula": "MnPt2Cu", "space_group": "P4/mmm", "property": "magnetocrystalline anisotropy and orbital moments", "method": {"name": "r²SCAN with spin–orbit coupling, in the projected form, by second variation, summed by tetrahedra", "program": "dft", "known_error": "On 20 ferromagnetic metals in our tests, given their measured structures and orders, it had the measured easy direction for 16 and the anisotropy constant within a factor of two for 10, but another order can reverse its sign. r²SCAN has no unique form for spins that can tilt. On 60 random magnets with small cells, in the DFT code but with smearing, older PAW data and coarser k-meshes, the spin–orbit part in its multicollinear form, which we trust less, differed from the projected form's by a median of 21%, and had the other sign for 6. In the projected form, second variation came within 10% of self-consistent runs for 56 of the 58 of those that had both."}, "notes": ["With so heavy an element, second variation can be a third off a self-consistent result.", "The anisotropy is for 0 K, and includes the dipolar energy. We haven't tested the orbital moments against measurements.", "The remaining notes are on the crystal's structure and ground state.", "r²SCAN can give a metal moments that are too large, or that the real one lacks, and can choose the wrong order."], "caution": "The crystal's structure or ground state is in some doubt; see the notes after the results.", "values": {"anisotropy_constant_MJ_per_m3": 1.27, "anisotropy_energy_meV_per_magnetic_atom": 0.45, "easy_axis": "c", "hard_axis": "b", "direction_is_clear_of_the_k_point_error": true, "orbital_moments_μB": {"spins along c": {"Mn": 0.032, "Pt": -0.003}, "spins along a": {"Mn": 0.036, "Pt": -0.004}}}, "structure": {"cell": {"a": 3.932, "c": 3.646}, "sites": [["Mn", "1a", 0, 0, 0], ["Pt", "2e", 0, 0.5, 0.5], ["Cu", "1c", 0.5, 0.5, 0]], "relaxed_in": "r²SCAN", "starting_structure": "a calculated one from the Open Quantum Materials Database"}, "ground_state": {"method": "r²SCAN", "program": "dft", "energy_above_hull_meV_per_atom": 0, "magnetic_order": "antiferromagnetic"}, "notes_on_the_results": {"notes": ["In the calculated order, spins are parallel out to 3.65 Å, and opposed in half of the Mn–Mn pairs at 3.93 Å and in half at 5.36 Å. The real crystal's pattern can be another.", "Spin–orbit coupling is added to the collinear state by second variation. In r²SCAN the spin moments within atomic spheres are Mn ±4.03; Pt ±0.10 and 0.00 μB.", "The easiest direction is c. Spins along a cost 0.45 meV per magnetic atom more, and along b, the hardest, 2.63. The barrier between the first two is K = 1.27 MJ/m³, to within about 0.06 from the k-points and how they are summed. The order has less symmetry than the crystal, and this is for the domain whose spins are reversed by the shortest step along b and kept by that along a.", "In meV per magnetic atom, the energy along a less that along c is made of +0.41 from spin–orbit coupling in second variation with smearing, +0.04 from removing the smearing and +0.00 from the dipolar fields between the atoms (without a sample's shape). Half the change in each element's spin–orbit energy is Mn −0.40, Pt +0.96, Cu +0.07. That splits what two elements cause together equally between them, and would add up to the first part if second order were exact. Here the shares add up to +0.63, which is far from it, so they are at best a rough guide to which element causes the anisotropy.", "Orbital moments are means over a site's atoms, projected on orthogonalised (Löwdin) atomic orbitals, in second variation, and positive where parallel to the atom's spin.", "The dipolar part is summed over the spin density of the run without spin–orbit coupling. It leaves out each atom's field on itself, taking an atom to be all the points that lie nearest to it.", "In its projected form, r²SCAN sees the spin density only along the direction that is being tested, so a tilt of the spins away from that direction has no exchange field.", "The finest k-mesh has 13,230 points. The directions' energies are summed on it by tetrahedra, which have no smearing but converge more slowly with the k-mesh. The density, the spin and orbital moments and the elements' shares have a Gaussian smearing of 0.1 eV. The PAW data and the cutoff, of 627 eV, are the defaults of the DFT code.", "The remaining notes are on the crystal's structure and ground state.", "Learned potentials relaxed some other structures of this formula and put them higher, and DFT didn't calculate them, so one may still be lower."]}, "run_times": {"this_property": ["r²SCAN single point (8 atoms, 490 k-points, spin-polarised): 23 s on 4 vCPUs (Intel Xeon).", "NumPy and SciPy, dipolar sum over the spin density: 2 s on 4 vCPUs (Intel Xeon).", "r²SCAN single point with force-theorem magnetic anisotropy, continued from the converged state, 2 runs (8 atoms, 490 k-points, spin-polarised): 4.3 min (3,920-point k-mesh for the non-self-consistent bands) and 10 min (13,230-point k-mesh for the non-self-consistent bands) on 4 vCPUs (Intel Xeon).", "Together these used 59 vCPU-minutes."]}}